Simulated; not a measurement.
{"formula": "Rh2O3", "space_group": "R-3c", "property": "relaxed structure and ground state", "method": {"name": "r²SCAN", "program": "ABINIT 10.8.3", "in_general": "The crystal is relaxed with density functional theory in ABINIT, a plane-wave PAW code, using r²SCAN, a meta-GGA functional, with spin. DFT starts from a learned potential's guess (PET-MAD or PET-OMat) where that lies near the starting structure, and from the starting structure too where the guess goes far. A few collinear magnetic orders are tried wherever a moment survives, and the relaxation keeps the starting symmetry unless such an order lowers it. All this is at 0 K, for perfectly ordered crystals, without zero-point energy, spin–orbit coupling, a Hubbard U or long-range dispersion forces. ABINIT's PAW files are the JTH set, which was made with PBE.", "caveats": ["With this program's PAW files, the formation energies of some oxides, nitrides and fluorides lay 0.04 to 0.07 eV per atom from another program's in tests."]}, "structure": {"cell": {"a": 5.145, "c": 13.901}, "sites": [["Rh", "12c", 0, 0, 0.1509], ["O", "18e", 0.2998, 0, 0.25]], "relaxed_in": "r²SCAN", "starting_structure": "a calculated one from the Materials Project", "before_relaxation": {"space_group": "R-3c", "cell": {"a": 5.143, "c": 13.887}, "sites": [["Rh", "12c", 0, 0, 0.1508], ["O", "18e", 0.2999, 0, 0.25]]}}, "values": {"volume_Å3_per_atom": 10.62, "density_g_per_cm3": 7.93, "formation_energy_eV_per_atom": -0.878, "band_gap_eV": 0.97, "least_direct_gap_eV": 1.19, "magnetic_order": "none"}, "notes_on_the_results": {"notes": ["Relaxed Rh₂O₃: space group R-3c, 10 atoms in the primitive cell, 10.62 Å³ per atom, 7.93 g/cm³", "Neighbours: Rh has 6 O (3 at 2.04 and 3 at 2.07 Å) [RhO₆ octahedron, angles 80 to 100°]. O has 4 Rh (2 at 2.04 and 2 at 2.07 Å). The shortest Rh–Rh distance is 2.75 Å.", "Formation energy: −0.878 eV per atom, from fcc Rh (space group Fm-3m) and O₂ molecules.", "Magnetism: no moments survive from a start with parallel spins.", "Band gap (r²SCAN): 0.97 eV, indirect, from Γ to the zone-boundary point k = (0, 0.5, 1). The least direct gap is 1.19 eV, at a point near k = (0, 0.22, 0.28). Here k is in the reciprocal axes of the conventional cell."]}, "run_times": {"this_calculation": ["ABINIT, r²SCAN single point, 2 runs (10 atoms): 65 s (6×6×6 k-mesh) and 2.0 min (4×4×4 k-mesh, spin-polarised, light settings) on 16 vCPUs (AMD EPYC).", "The learned potential PET-OMat, finite-difference Hessian to precondition DFT's relaxation (10 atoms): 8 s on 4 vCPUs (Intel Xeon).", "ABINIT, r²SCAN relaxation (10 atoms, 108 k-points, 2 steps): 2.5 min on 16 vCPUs (AMD EPYC).", "ABINIT, r²SCAN single point with band energies (10 atoms, 6×6×6 k-mesh, bands at 203 k-points): 2.9 min on 16 vCPUs (AMD EPYC).", "Together these used 2.3 vCPU-hours."]}}